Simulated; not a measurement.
{"formula": "Ta2O5", "space_group": "Cm", "property": "infrared spectrum", "method": {"name": "r²SCAN, from the harmonic vibrations at Γ and the Born charges", "program": "dft", "known_error": "In our tests of r²SCAN on 200 measured infrared and Raman lines of 41 crystals, half of the frequencies were within 1.6% and nine in ten within 7%, soft ones worst, but no intensity was compared with a measurement."}, "notes": ["By symmetry, the optical modes are 35A′ + 25A″, seen in both Raman and infrared spectra.", "Only a few kinds of bond are examined in naming a mode's motion, so it may also stretch others.", "The lines are at their harmonic, transverse frequencies. Stability away from Γ wasn't calculated. Intensities are areas, averaged over directions and for a mole of the formula as it's written. A relative one has the largest as 100. Brackets give the direction of the field that is absorbed. Only the main shares of the kinetic energy are given.", "The values leave out spin–orbit coupling.", "The remaining notes are on the crystal's structure and ground state.", "In a wide-gap oxide of Ti, V, Nb, Ta, Mo or W, the gap in r²SCAN is typically 0 to 15% below the measured edge of absorption, by our tests."], "caution": "The crystal's structure or ground state is in some doubt; see the notes after the results.", "structure": {"cell": {"a": 12.646, "b": 6.989, "c": 7.149, "beta": 121.84}, "sites": [["Ta", "2a", 0, 0, 0], ["Ta", "2a", 0.0483, 0, 0.5536], ["Ta", "2a", 0.4796, 0, 0.4523], ["Ta", "2a", 0.5438, 0, 0.0457], ["Ta", "4b", 0.2739, 0.2641, 0.0405], ["O", "2a", 0.0739, 0, 0.3191], ["O", "2a", 0.3158, 0, 0.161], ["O", "2a", 0.5091, 0, 0.7394], ["O", "2a", 0.5946, 0, 0.3662], ["O", "2a", 0.7285, 0, 0.1449], ["O", "2a", 0.8262, 0, 0.9456], ["O", "2a", 0.9562, 0, 0.7042], ["O", "4b", 0.1249, 0.208, 0.0603], ["O", "4b", 0.165, 0.1948, 0.737], ["O", "4b", 0.4239, 0.2005, 0.9943], ["O", "4b", 0.4255, 0.269, 0.3751]], "relaxed_in": "r²SCAN", "starting_structure": "a calculated one from the Materials Project"}, "values": {"infrared_active_lines": 60, "strongest_line_cm-1": 342, "its_intensity_km_per_mol": 1082, "total_intensity_km_per_mol": 10919, "highest_polar_longitudinal_frequency_cm-1": 954, "lines": [{"frequency_cm-1": 70, "symmetry": "A′ (⊥ b)", "relative_intensity": 1, "raman_active": true, "kinetic_energy": "Ta 93%"}, {"frequency_cm-1": 76, "symmetry": "A″ (∥ b)", "relative_intensity": 0, "raman_active": true, "kinetic_energy": "Ta 98%"}, {"frequency_cm-1": 87, "symmetry": "A″ (∥ b)", "relative_intensity": 8, "raman_active": true, "kinetic_energy": "Ta 83%, O 17%"}, {"frequency_cm-1": 89, "symmetry": "A′ (⊥ b)", "relative_intensity": 0, "raman_active": true, "kinetic_energy": "Ta 95%"}, {"frequency_cm-1": 99, "symmetry": "A′ (⊥ b)", "relative_intensity": 5, "raman_active": true, "kinetic_energy": "Ta 88%"}, {"frequency_cm-1": 111, "symmetry": "A″ (∥ b)", "relative_intensity": 2, "raman_active": true, "kinetic_energy": "Ta 95%"}, {"frequency_cm-1": 127, "symmetry": "A′ (⊥ b)", "relative_intensity": 6, "raman_active": true, "kinetic_energy": "Ta 86%"}, {"frequency_cm-1": 138, "symmetry": "A″ (∥ b)", "relative_intensity": 9, "raman_active": true, "kinetic_energy": "Ta 83%, O 17%"}, {"frequency_cm-1": 147, "symmetry": "A′ (⊥ b)", "relative_intensity": 7, "raman_active": true, "kinetic_energy": "Ta 66%, O 34%"}, {"frequency_cm-1": 150, "symmetry": "A″ (∥ b)", "relative_intensity": 6, "raman_active": true, "kinetic_energy": "Ta 58%, O 42%"}, {"frequency_cm-1": 167, "symmetry": "A′ (⊥ b)", "relative_intensity": 39, "raman_active": true, "kinetic_energy": "O 59%, Ta 41%"}, {"frequency_cm-1": 193, "symmetry": "A″ (∥ b)", "relative_intensity": 6, "raman_active": true, "kinetic_energy": "O 57%, Ta 43%"}, {"frequency_cm-1": 196, "symmetry": "A′ (⊥ b)", "relative_intensity": 25, "raman_active": true, "kinetic_energy": "Ta 55%, O 45%"}, {"frequency_cm-1": 199, "symmetry": "A′ (⊥ b)", "relative_intensity": 7, "raman_active": true, "kinetic_energy": "Ta 68%, O 32%"}, {"frequency_cm-1": 205, "symmetry": "A″ (∥ b)", "relative_intensity": 14, "raman_active": true, "kinetic_energy": "O 91%"}, {"frequency_cm-1": 226, "symmetry": "A″ (∥ b)", "relative_intensity": 18, "raman_active": true, "kinetic_energy": "O 73%, Ta 27%"}, {"frequency_cm-1": 230, "symmetry": "A″ (∥ b)", "relative_intensity": 24, "raman_active": true, "kinetic_energy": "O 71%, Ta 29%"}, {"frequency_cm-1": 234, "symmetry": "A′ (⊥ b)", "relative_intensity": 0, "raman_active": true, "kinetic_energy": "O 58%, Ta 42%"}, {"frequency_cm-1": 249, "symmetry": "A′ (⊥ b)", "relative_intensity": 0, "raman_active": true, "kinetic_energy": "Ta 57%, O 43%"}, {"frequency_cm-1": 266, "symmetry": "A′ (⊥ b)", "relative_intensity": 21, "raman_active": true, "kinetic_energy": "O 74%, Ta 26%"}, {"frequency_cm-1": 268, "symmetry": "A″ (∥ b)", "relative_intensity": 0, "raman_active": true, "kinetic_energy": "O 86%"}, {"frequency_cm-1": 273, "symmetry": "A′ (⊥ b)", "relative_intensity": 23, "raman_active": true, "kinetic_energy": "O 66%, Ta 34%"}, {"frequency_cm-1": 290, "symmetry": "A′ (⊥ b)", "relative_intensity": 54, "raman_active": true, "kinetic_energy": "O 82%, Ta 18%"}, {"frequency_cm-1": 297, "symmetry": "A″ (∥ b)", "relative_intensity": 1, "raman_active": true, "kinetic_energy": "O 92%"}, {"frequency_cm-1": 311, "symmetry": "A″ (∥ b)", "relative_intensity": 3, "raman_active": true, "kinetic_energy": "O 92%"}, {"frequency_cm-1": 330, "symmetry": "A′ (⊥ b)", "relative_intensity": 11, "raman_active": true, "kinetic_energy": "O 83%, Ta 17%"}, {"frequency_cm-1": 341, "symmetry": "A″ (∥ b)", "relative_intensity": 19, "raman_active": true, "kinetic_energy": "O 97%"}, {"frequency_cm-1": 342, "symmetry": "A′ (⊥ b)", "relative_intensity": 100, "raman_active": true, "kinetic_energy": "O 71%, Ta 29%"}, {"frequency_cm-1": 357, "symmetry": "A″ (∥ b)", "relative_intensity": 0, "raman_active": true, "kinetic_energy": "O 89%"}, {"frequency_cm-1": 360, "symmetry": "A′ (⊥ b)", "relative_intensity": 2, "raman_active": true, "kinetic_energy": "O 84%, Ta 16%"}, {"frequency_cm-1": 380, "symmetry": "A″ (∥ b)", "relative_intensity": 0, "raman_active": true, "kinetic_energy": "O 81%, Ta 19%"}, {"frequency_cm-1": 381, "symmetry": "A′ (⊥ b)", "relative_intensity": 7, "raman_active": true, "kinetic_energy": "O 91%"}, {"frequency_cm-1": 396, "symmetry": "A′ (⊥ b)", "relative_intensity": 14, "raman_active": true, "kinetic_energy": "O 94%"}, {"frequency_cm-1": 407, "symmetry": "A″ (∥ b)", "relative_intensity": 13, "raman_active": true, "kinetic_energy": "O 90%"}, {"frequency_cm-1": 408, "symmetry": "A′ (⊥ b)", "relative_intensity": 11, "raman_active": true, "kinetic_energy": "O 91%"}, {"frequency_cm-1": 443, "symmetry": "A″ (∥ b)", "relative_intensity": 29, "raman_active": true, "kinetic_energy": "O 97%"}, {"frequency_cm-1": 443, "symmetry": "A′ (⊥ b)", "relative_intensity": 31, "raman_active": true, "kinetic_energy": "O 96%"}, {"frequency_cm-1": 447, "symmetry": "A′ (⊥ b)", "relative_intensity": 42, "raman_active": true, "kinetic_energy": "O 74%, Ta 26%"}, {"frequency_cm-1": 459, "symmetry": "A′ (⊥ b)", "relative_intensity": 6, "raman_active": true, "kinetic_energy": "O 99%"}, {"frequency_cm-1": 470, "symmetry": "A″ (∥ b)", "relative_intensity": 0, "raman_active": true, "kinetic_energy": "O 99%", "motion": "stretches Ta–O"}, {"frequency_cm-1": 473, "symmetry": "A′ (⊥ b)", "relative_intensity": 6, "raman_active": true, "kinetic_energy": "O 95%"}, {"frequency_cm-1": 503, "symmetry": "A′ (⊥ b)", "relative_intensity": 65, "raman_active": true, "kinetic_energy": "O 90%", "motion": "stretches Ta–O"}, {"frequency_cm-1": 516, "symmetry": "A′ (⊥ b)", "relative_intensity": 47, "raman_active": true, "kinetic_energy": "O 94%", "motion": "stretches Ta–O"}, {"frequency_cm-1": 517, "symmetry": "A″ (∥ b)", "relative_intensity": 44, "raman_active": true, "kinetic_energy": "O 96%", "motion": "stretches Ta–O"}, {"frequency_cm-1": 540, "symmetry": "A″ (∥ b)", "relative_intensity": 57, "raman_active": true, "kinetic_energy": "O 92%", "motion": "stretches Ta–O"}, {"frequency_cm-1": 565, "symmetry": "A′ (⊥ b)", "relative_intensity": 0, "raman_active": true, "kinetic_energy": "O 98%", "motion": "stretches Ta–O"}, {"frequency_cm-1": 579, "symmetry": "A′ (⊥ b)", "relative_intensity": 44, "raman_active": true, "kinetic_energy": "O 97%", "motion": "stretches Ta–O"}, {"frequency_cm-1": 589, "symmetry": "A″ (∥ b)", "relative_intensity": 0, "raman_active": true, "kinetic_energy": "O 99%", "motion": "stretches Ta–O"}, {"frequency_cm-1": 621, "symmetry": "A′ (⊥ b)", "relative_intensity": 78, "raman_active": true, "kinetic_energy": "O 94%", "motion": "stretches Ta–O"}, {"frequency_cm-1": 636, "symmetry": "A′ (⊥ b)", "relative_intensity": 25, "raman_active": true, "kinetic_energy": "O 90%", "motion": "stretches Ta–O"}, {"frequency_cm-1": 643, "symmetry": "A″ (∥ b)", "relative_intensity": 13, "raman_active": true, "kinetic_energy": "O 99%", "motion": "stretches Ta–O"}, {"frequency_cm-1": 665, "symmetry": "A′ (⊥ b)", "relative_intensity": 11, "raman_active": true, "kinetic_energy": "O 99%", "motion": "stretches Ta–O"}, {"frequency_cm-1": 733, "symmetry": "A″ (∥ b)", "relative_intensity": 0, "raman_active": true, "kinetic_energy": "O 99%", "motion": "stretches Ta–O"}, {"frequency_cm-1": 749, "symmetry": "A′ (⊥ b)", "relative_intensity": 2, "raman_active": true, "kinetic_energy": "O 99%", "motion": "stretches Ta–O"}, {"frequency_cm-1": 756, "symmetry": "A″ (∥ b)", "relative_intensity": 0, "raman_active": true, "kinetic_energy": "O 99%", "motion": "stretches Ta–O"}, {"frequency_cm-1": 759, "symmetry": "A′ (⊥ b)", "relative_intensity": 7, "raman_active": true, "kinetic_energy": "O 99%", "motion": "stretches Ta–O"}, {"frequency_cm-1": 839, "symmetry": "A′ (⊥ b)", "relative_intensity": 25, "raman_active": true, "kinetic_energy": "O 99%", "motion": "stretches Ta–O"}, {"frequency_cm-1": 868, "symmetry": "A″ (∥ b)", "relative_intensity": 12, "raman_active": true, "kinetic_energy": "O 100%", "motion": "stretches Ta–O"}, {"frequency_cm-1": 875, "symmetry": "A′ (⊥ b)", "relative_intensity": 3, "raman_active": true, "kinetic_energy": "O 99%", "motion": "stretches Ta–O"}, {"frequency_cm-1": 951, "symmetry": "A′ (⊥ b)", "relative_intensity": 0, "raman_active": true, "kinetic_energy": "O 100%", "motion": "stretches Ta–O"}]}, "ground_state": {"method": "r²SCAN", "program": "dft", "energy_above_hull_meV_per_atom": 56, "magnetic_order": "none"}, "notes_on_the_results": {"notes": ["The Born charges, as means over directions and each element's atoms, are 6.71 for Ta and −2.68 for O. A line's dipole needn't follow from the mean Born charges, since their principal values run from 3.59 to 9.70 for Ta and from −7.11 to −0.82 for O.", "The remaining notes are on the crystal's structure and ground state.", "The crystal's relaxation began in space group P1 with 21 atoms in the primitive cell, and ended within 0.03 Å of the higher symmetry of space group Cm.", "The crystal lies 56 meV per atom above another structure of this formula, one built by analogy with a form of Nb₂O₅, in space group C2/c.", "Another structure of this formula, one from the Materials Project in space group C2/m, lies 42 meV per atom below the crystal."]}, "run_times": {"this_property": ["r²SCAN DFPT Γ-point phonons, permittivity and Born charges with their ground state (21 atoms, 48 k-points, further k-points of its own for the field's response): 58 s on 16 vCPUs (AMD EPYC)."]}}